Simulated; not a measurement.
{"formula": "Ba11Nb6S28", "space_group": "P1", "property": "electric field gradients and quadrupole couplings", "method": {"name": "r²SCAN+rVV10", "program": "dft", "known_error": "In our tests on 74 crystals, 83 quadrupole couplings of various elements lay typically 10% from the measured ones, and within 25% four times in five, though small ones can be far off."}, "notes": ["The gradients are for atoms at rest. Vzz is the tensor's principal value of largest size. A coupling is the size of eQVzz/h, for the isotope's tabulated quadrupole moment Q (Stone, IAEA, INDC(NDS)-0833, 2021). A site's number counts its element's sites in the structure's order."], "caution": "Some of these results are doubtful; see the notes after them.", "structure": {"cell": {"a": 6.812, "b": 12.003, "c": 14.406, "alpha": 97.83, "beta": 100.73, "gamma": 90.82}, "sites": [["Ba", "1a", 0, 0, 0], ["Ba", "1a", 0.0969, 0.6539, 0.0177], ["Ba", "1a", 0.1412, 0.3847, 0.2222], ["Ba", "1a", 0.2425, 0.7427, 0.4054], ["Ba", "1a", 0.3408, 0.4448, 0.609], ["Ba", "1a", 0.418, 0.8092, 0.8014], ["Ba", "1a", 0.512, 0.2163, -0.0015], ["Ba", "1a", 0.6646, 0.8635, 0.2193], ["Ba", "1a", 0.7283, 0.2413, 0.4026], ["Ba", "1a", 0.8513, 0.9389, 0.6201], ["Ba", "1a", 0.9383, 0.3017, 0.7953], ["Nb", "1a", 0.1758, 0.047, 0.2643], ["Nb", "1a", 0.2649, 0.1038, 0.4984], ["Nb", "1a", 0.4151, 0.1164, 0.7305], ["Nb", "1a", 0.6663, 0.5441, 0.2847], ["Nb", "1a", 0.8167, 0.6101, 0.5193], ["Nb", "1a", 0.9018, 0.61, 0.7556], ["S", "1a", 0.1091, 0.6959, 0.6115], ["S", "1a", 0.0833, 0.1897, 0.6085], ["S", "1a", 0.1351, 0.8702, 0.1751], ["S", "1a", 0.1788, 0.3902, 0.0038], ["S", "1a", 0.1881, 0.0657, 0.8214], ["S", "1a", 0.2223, 0.5575, 0.8105], ["S", "1a", 0.2328, 0.2428, 0.3971], ["S", "1a", 0.3454, 0.9464, 0.6067], ["S", "1a", 0.345, 0.1362, 0.1724], ["S", "1a", 0.3941, 0.6281, 0.2104], ["S", "1a", 0.4528, 0.3074, 0.7922], ["S", "1a", 0.4641, 0.9961, 0.3825], ["S", "1a", 0.498, 0.4989, 0.4166], ["S", "1a", 0.5123, 0.9337, 0.0161], ["S", "1a", 0.5867, 0.1775, 0.5947], ["S", "1a", 0.6177, 0.687, 0.6362], ["S", "1a", 0.6391, 0.3682, 0.2031], ["S", "1a", 0.5671, 0.7596, 0.0046], ["S", "1a", 0.7369, 0.5426, 0.8579], ["S", "1a", 0.6951, 0.0545, 0.8178], ["S", "1a", 0.7344, 0.7481, 0.4193], ["S", "1a", 0.8348, 0.449, 0.6222], ["S", "1a", 0.8597, 0.1148, 0.2108], ["S", "1a", 0.9642, 0.2682, 0.0129], ["S", "1a", 0.9129, 0.6278, 0.2196], ["S", "1a", 0.9496, 0.8016, 0.831], ["S", "1a", 0.9826, 0.4918, 0.4129], ["S", "1a", 0.9939, 0.9854, 0.4049]], "relaxed_in": "r²SCAN+rVV10", "starting_structure": "a calculated one from the Materials Project"}, "values": {"sites": {"Ba1": {"Vzz_1e21_V_per_m2": -8.47, "asymmetry": 0.54, "isotope": "137Ba", "quadrupole_coupling_size_MHz": 48.3, "highest_NQR_line_MHz": 25.3}, "Ba2": {"Vzz_1e21_V_per_m2": -9.32, "asymmetry": 0.19, "isotope": "137Ba", "quadrupole_coupling_size_MHz": 53.2, "highest_NQR_line_MHz": 26.8}, "Ba3": {"Vzz_1e21_V_per_m2": -3.09, "asymmetry": 0.55, "isotope": "137Ba", "quadrupole_coupling_size_MHz": 17.6, "highest_NQR_line_MHz": 9.26}, "Ba4": {"Vzz_1e21_V_per_m2": 3.39, "asymmetry": 0.12, "isotope": "137Ba", "quadrupole_coupling_size_MHz": 19.3, "highest_NQR_line_MHz": 9.69}, "Ba5": {"Vzz_1e21_V_per_m2": 2.98, "asymmetry": 0.97, "isotope": "137Ba", "quadrupole_coupling_size_MHz": 17.0, "highest_NQR_line_MHz": 9.73}, "Ba6": {"Vzz_1e21_V_per_m2": -5.27, "asymmetry": 0.36, "isotope": "137Ba", "quadrupole_coupling_size_MHz": 30.1, "highest_NQR_line_MHz": 15.3}, "Ba7": {"Vzz_1e21_V_per_m2": -6.58, "asymmetry": 0.26, "isotope": "137Ba", "quadrupole_coupling_size_MHz": 37.6, "highest_NQR_line_MHz": 19.0}, "Ba8": {"Vzz_1e21_V_per_m2": 5.11, "asymmetry": 0.78, "isotope": "137Ba", "quadrupole_coupling_size_MHz": 29.1, "highest_NQR_line_MHz": 16.0}, "Ba9": {"Vzz_1e21_V_per_m2": 4.06, "asymmetry": 0.64, "isotope": "137Ba", "quadrupole_coupling_size_MHz": 23.2, "highest_NQR_line_MHz": 12.3}, "Ba10": {"Vzz_1e21_V_per_m2": 3.59, "asymmetry": 0.33, "isotope": "137Ba", "quadrupole_coupling_size_MHz": 20.5, "highest_NQR_line_MHz": 10.4}, "Ba11": {"Vzz_1e21_V_per_m2": 2.96, "asymmetry": 0.66, "isotope": "137Ba", "quadrupole_coupling_size_MHz": 16.9, "highest_NQR_line_MHz": 9.04}, "Nb1": {"Vzz_1e21_V_per_m2": -7.04, "asymmetry": 0.68, "Vzz_axis": "towards a neighbouring S", "isotope": "93Nb", "quadrupole_coupling_size_MHz": 54.4, "highest_NQR_line_MHz": 8.73}, "Nb2": {"Vzz_1e21_V_per_m2": -3.89, "asymmetry": 0.83, "Vzz_axis": "at 71° to its shortest bond (to S)", "isotope": "93Nb", "quadrupole_coupling_size_MHz": 30.1, "highest_NQR_line_MHz": 4.72}, "Nb3": {"Vzz_1e21_V_per_m2": -5.85, "asymmetry": 0.8, "Vzz_axis": "towards a neighbouring S", "isotope": "93Nb", "quadrupole_coupling_size_MHz": 45.3, "highest_NQR_line_MHz": 7.14}, "Nb4": {"Vzz_1e21_V_per_m2": 6.03, "asymmetry": 0.91, "Vzz_axis": "at 27° to its shortest bond (to S)", "isotope": "93Nb", "quadrupole_coupling_size_MHz": 46.6, "highest_NQR_line_MHz": 7.22}, "Nb5": {"Vzz_1e21_V_per_m2": 2.22, "asymmetry": 0.89, "Vzz_axis": "at 49° to its shortest bond (to S)", "isotope": "93Nb", "quadrupole_coupling_size_MHz": 17.2, "highest_NQR_line_MHz": 2.68}, "Nb6": {"Vzz_1e21_V_per_m2": 5.47, "asymmetry": 0.35, "Vzz_axis": "towards a neighbouring S", "isotope": "93Nb", "quadrupole_coupling_size_MHz": 42.3, "highest_NQR_line_MHz": 6.98}, "S1": {"Vzz_1e21_V_per_m2": -3.23, "asymmetry": 0.96, "isotope": "33S", "quadrupole_coupling_size_MHz": 5.43, "highest_NQR_line_MHz": 3.1}, "S2": {"Vzz_1e21_V_per_m2": 3.93, "asymmetry": 0.73, "isotope": "33S", "quadrupole_coupling_size_MHz": 6.59, "highest_NQR_line_MHz": 3.58}, "S3": {"Vzz_1e21_V_per_m2": -1.14, "asymmetry": 0.86, "isotope": "33S", "quadrupole_coupling_size_MHz": 1.92, "highest_NQR_line_MHz": 1.07}, "S4": {"Vzz_1e21_V_per_m2": 28.0, "asymmetry": 0.04, "isotope": "33S", "quadrupole_coupling_size_MHz": 47.0, "highest_NQR_line_MHz": 23.5}, "S5": {"Vzz_1e21_V_per_m2": 1.73, "asymmetry": 0.91, "isotope": "33S", "quadrupole_coupling_size_MHz": 2.91, "highest_NQR_line_MHz": 1.64}, "S6": {"Vzz_1e21_V_per_m2": -2.19, "asymmetry": 0.84, "isotope": "33S", "quadrupole_coupling_size_MHz": 3.68, "highest_NQR_line_MHz": 2.05}, "S7": {"Vzz_1e21_V_per_m2": 3.58, "asymmetry": 0.46, "isotope": "33S", "quadrupole_coupling_size_MHz": 6.01, "highest_NQR_line_MHz": 3.11}, "S8": {"Vzz_1e21_V_per_m2": 3.35, "asymmetry": 0.92, "isotope": "33S", "quadrupole_coupling_size_MHz": 5.62, "highest_NQR_line_MHz": 3.18}, "S9": {"Vzz_1e21_V_per_m2": 2.63, "asymmetry": 0.87, "isotope": "33S", "quadrupole_coupling_size_MHz": 4.41, "highest_NQR_line_MHz": 2.47}, "S10": {"Vzz_1e21_V_per_m2": -1.97, "asymmetry": 0.48, "isotope": "33S", "quadrupole_coupling_size_MHz": 3.31, "highest_NQR_line_MHz": 1.72}, "S11": {"Vzz_1e21_V_per_m2": 2.71, "asymmetry": 0.84, "isotope": "33S", "quadrupole_coupling_size_MHz": 4.55, "highest_NQR_line_MHz": 2.53}, "S12": {"Vzz_1e21_V_per_m2": 3.05, "asymmetry": 0.91, "isotope": "33S", "quadrupole_coupling_size_MHz": 5.12, "highest_NQR_line_MHz": 2.89}, "S13": {"Vzz_1e21_V_per_m2": -3.84, "asymmetry": 0.82, "isotope": "33S", "quadrupole_coupling_size_MHz": 6.44, "highest_NQR_line_MHz": 3.56}, "S14": {"Vzz_1e21_V_per_m2": 24.9, "asymmetry": 0.03, "isotope": "33S", "quadrupole_coupling_size_MHz": 41.7, "highest_NQR_line_MHz": 20.9}, "S15": {"Vzz_1e21_V_per_m2": -3.63, "asymmetry": 0.59, "isotope": "33S", "quadrupole_coupling_size_MHz": 6.09, "highest_NQR_line_MHz": 3.22}, "S16": {"Vzz_1e21_V_per_m2": 3.34, "asymmetry": 1.0, "isotope": "33S", "quadrupole_coupling_size_MHz": 5.61, "highest_NQR_line_MHz": 3.24}, "S17": {"Vzz_1e21_V_per_m2": -2.12, "asymmetry": 0.78, "isotope": "33S", "quadrupole_coupling_size_MHz": 3.56, "highest_NQR_line_MHz": 1.95}, "S18": {"Vzz_1e21_V_per_m2": 28.3, "asymmetry": 0.07, "isotope": "33S", "quadrupole_coupling_size_MHz": 47.4, "highest_NQR_line_MHz": 23.7}, "S19": {"Vzz_1e21_V_per_m2": -3.13, "asymmetry": 0.29, "isotope": "33S", "quadrupole_coupling_size_MHz": 5.25, "highest_NQR_line_MHz": 2.66}, "S20": {"Vzz_1e21_V_per_m2": -2.17, "asymmetry": 0.36, "isotope": "33S", "quadrupole_coupling_size_MHz": 3.64, "highest_NQR_line_MHz": 1.86}, "S21": {"Vzz_1e21_V_per_m2": 3.61, "asymmetry": 0.56, "isotope": "33S", "quadrupole_coupling_size_MHz": 6.07, "highest_NQR_line_MHz": 3.19}, "S22": {"Vzz_1e21_V_per_m2": -3.67, "asymmetry": 0.58, "isotope": "33S", "quadrupole_coupling_size_MHz": 6.16, "highest_NQR_line_MHz": 3.25}, "S23": {"Vzz_1e21_V_per_m2": 3.56, "asymmetry": 0.89, "isotope": "33S", "quadrupole_coupling_size_MHz": 5.97, "highest_NQR_line_MHz": 3.36}, "S24": {"Vzz_1e21_V_per_m2": 25.6, "asymmetry": 0.04, "isotope": "33S", "quadrupole_coupling_size_MHz": 43.0, "highest_NQR_line_MHz": 21.5}, "S25": {"Vzz_1e21_V_per_m2": 3.06, "asymmetry": 0.8, "isotope": "33S", "quadrupole_coupling_size_MHz": 5.13, "highest_NQR_line_MHz": 2.83}, "S26": {"Vzz_1e21_V_per_m2": 2.81, "asymmetry": 0.07, "isotope": "33S", "quadrupole_coupling_size_MHz": 4.72, "highest_NQR_line_MHz": 2.36}, "S27": {"Vzz_1e21_V_per_m2": 3.44, "asymmetry": 0.98, "isotope": "33S", "quadrupole_coupling_size_MHz": 5.78, "highest_NQR_line_MHz": 3.32}, "S28": {"Vzz_1e21_V_per_m2": -3.39, "asymmetry": 0.94, "isotope": "33S", "quadrupole_coupling_size_MHz": 5.69, "highest_NQR_line_MHz": 3.24}}}, "ground_state": {"method": "r²SCAN+rVV10", "program": "dft", "energy_above_hull_meV_per_atom": 0, "magnetic_order": "none"}, "notes_on_the_results": {"notes": ["By Löwdin's projections, Nb1's d orbitals hold 3.81 electrons, and dxy + dx²−y² − (dxz + dyz)/2 − dz² is −0.04, with z along the axis of Vzz; Nb3's d orbitals hold 3.80 electrons, and dxy + dx²−y² − (dxz + dyz)/2 − dz² is −0.03, with z along the axis of Vzz; Nb4's d orbitals hold 3.80 electrons, and dxy + dx²−y² − (dxz + dyz)/2 − dz² is +0.04, with z along the axis of Vzz. These counts move charge from anions to cations, so they compare only between sites with like neighbours, and to about 0.03 electron. A positive imbalance makes Vzz more positive, but uneven p orbitals, which aren't counted, often outweigh it.", "Where the asymmetry is near 1, Vzz's sign and axis say little.", "The remaining notes are on the crystal's structure and ground state.", "The crystal's relaxation moved far from the starting structure.", "At its size, the gap in r²SCAN+rVV10 is typically 20 to 40% too narrow, by our tests, and can be under half the real one."]}, "run_times": {"this_property": ["r²SCAN+rVV10 single point with electric field gradients (45 atoms, 48 k-points): 2.1 min on 16 vCPUs (Intel Xeon).", "r²SCAN+rVV10 single point (45 atoms, 48 k-points): 3.6 min on 16 vCPUs (Intel Xeon).", "Together these used 92 vCPU-minutes."]}}